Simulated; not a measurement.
{"formula": "RuSb2", "space_group": "Pnnm", "property": "relaxed structure and ground state", "method": {"name": "vdW-DF-cx", "program": "VASP 6.6.1", "in_general": "The crystal is relaxed with density functional theory in VASP, a plane-wave PAW code, using vdW-DF-cx, a nonlocal van der Waals functional, with spin. DFT starts from a learned potential's guess (PET-MAD or PET-OMat) where that lies near the starting structure, and from the starting structure too where the guess goes far. A few collinear magnetic orders are tried wherever a moment survives, and the relaxation keeps the starting symmetry unless such an order lowers it. All this is at 0 K, for perfectly ordered crystals, without zero-point energy, spin–orbit coupling or a Hubbard U. VASP gives the energies, forces and stresses, and our own optimiser moves the atoms and the cell, with the stress corrected for the finite cutoff."}, "structure": {"cell": {"a": 5.971, "b": 6.684, "c": 3.185}, "sites": [["Ru", "2a", 0, 0, 0], ["Sb", "4g", 0.1819, 0.3575, 0]], "relaxed_in": "vdW-DF-cx", "starting_structure": "a measured one from the Crystallography Open Database", "before_relaxation": {"space_group": "Pnnm", "cell": {"a": 5.951, "b": 6.674, "c": 3.179}, "sites": [["Ru", "2a", 0, 0, 0], ["Sb", "4g", 0.1812, 0.359, 0]]}}, "values": {"volume_Å3_per_atom": 21.19, "density_g_per_cm3": 9.0, "formation_energy_eV_per_atom": -0.228, "band_gap_eV": 0.0, "magnetic_order": "none"}, "measured": ["Measured at an unlisted temperature: a = 5.951 Å, b = 6.674 Å and c = 3.179 Å (Acta Chemica Scandinavica A 31, 253, 1977; COD 9009915). The relaxed volume is 0.7% larger. In the measured cell, the relaxed fractional coordinates put every atom within 0.02 Å of its measured place."], "notes_on_the_results": {"notes": ["Relaxed RuSb₂: space group Pnnm, 6 atoms in the primitive cell, 21.19 Å³ per atom, 9.00 g/cm³", "Neighbours: Ru has 6 Sb (2 at 2.62 and 4 at 2.66 Å) and 2 Ru at 3.18 Å. Sb has 3 Ru (1 at 2.62 and 2 at 2.66 Å) and 3 Sb (1 at 2.89 and 2 at 3.18 Å).", "Formation energy: −0.228 eV per atom, from hcp Ru (space group P6_3/mmc) and rhombohedral Sb (space group R-3m).", "Magnetism: no moments. No lower state came from starting with parallel spins.", "Band gap (vdW-DF-cx): none, or under 0.05 eV, as the valence and conduction bands touch or nearly do. They are at most 0.02 eV apart, and the search goes no further. The density of states at the Fermi level, averaged over about 0.1 eV, is 0.03 per eV per atom."]}, "run_times": {"this_calculation": ["VASP, vdW-DF-cx single point, 5 runs (6 atoms): from 25 s (200 k-points, light settings) to 55 s (200 k-points, spin-polarised, light settings) on 16 vCPUs, summing to 3.2 min.", "The learned potential PET-OMat, finite-difference Hessian to precondition DFT's relaxation (6 atoms): 8 s on 4 vCPUs (AMD EPYC).", "VASP, vdW-DF-cx relaxation (6 atoms, 160 k-points, 4 steps): 1.7 min on 16 vCPUs (AMD EPYC).", "VASP, vdW-DF-cx single point with band energies (6 atoms, 200 k-points, bands at 710 k-points): 6.7 min on 16 vCPUs (AMD EPYC).", "Together these used 3.1 vCPU-hours."]}}